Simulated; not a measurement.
{"formula": "ZrFeB4", "space_group": "Cmmm", "property": "magnetic ground state among collinear orders", "method": {"name": "r²SCAN", "program": "dft", "known_error": "On metals of V to Ni other than oxides and halides in our tests, it told rightly whether a magnet has a net moment or is an antiferromagnet in 82 of 96, made strong magnets' net moments 14% too large on average, and gave moments to 13 of 22 that have no magnetic order. Its competing phases and elements may have used any of our builds. Put on one zero, their energies agreed within 0.13 meV per atom in nine of ten, but about one magnetic run in fifty ended in another state."}, "notes": ["The moments are spins alone, and a site's is that within a sphere whose radius is about 0.4 of its atom's shortest bond.", "Plain r²SCAN's moments in the antiferromagnetic metals that we tested were about right where the measured ones are large, but 1 to 2 μB too high where those are about 2 μB or less. Plain r²SCAN also gives moments, small or large, to many metals that have no magnetic order."], "caution": "Some of these results are doubtful; see the notes after them.", "structure": {"cell": {"a": 7.098, "b": 9.079, "c": 3.28}, "sites": [["Zr", "4i", 0, 0.1979, 0], ["Fe", "4g", 0.3228, 0, 0], ["B", "4h", 0.1225, 0, 0.5], ["B", "4j", 0, 0.4068, 0.5], ["B", "8q", 0.2236, 0.3421, 0.5]], "relaxed_in": "r²SCAN", "starting_structure": "a calculated one, made by putting other elements into a structure from the Materials Project or the Crystallography Open Database and relaxing it with the learned potential PET-OMat"}, "values": {"magnetic_order": "antiferromagnetic", "kind_of_order_is_decided_in_this_method": true, "net_moment_μB_per_formula_unit": 0.0, "site_moments_μB": {"Fe": [1.39, -1.39]}, "list_of_orders": [{"order": "the ground state's order (spins opposed in all of the Fe–Fe pairs at 3.25 Å, all at 4.54 Å and half at 4.64 Å)", "energy_meV_per_magnetic_atom": -25}, {"order": "spins opposed in none of the Fe–Fe pairs at 3.25 Å, none at 4.54 Å and all at 4.64 Å (0.6 μB on Fe)", "energy_meV_per_magnetic_atom": -2.6}, {"order": "parallel spins (0.4 μB on Fe)", "energy_meV_per_magnetic_atom": 0}, {"order": "spins opposed in all of the Fe–Fe pairs at 3.25 Å, none at 4.54 Å and all at 4.64 Å (0.6 μB on Fe)", "energy_meV_per_magnetic_atom": 0.3}]}, "ground_state": {"method": "r²SCAN", "program": "dft", "energy_above_hull_meV_per_atom": 0}, "notes_on_the_results": {"notes": ["By their coarse meshes of k-points, the list's energies can be several meV off.", "Spins are parallel out to 2.52 Å, and opposed in all of the Fe–Fe pairs at 3.28 Å and in all at 4.13 Å. The spins form (111) layers 1.0 to 1.8 Å apart, two up and two down.", "This is the lowest state found from 19 collinear starts. The list's distances and energies, per Fe, are from rougher runs with fewer k-points, on the structure relaxed from parallel spins. With the two compared states relaxed and with the full k-points, this state lies 36 meV per Fe below parallel spins. The list leaves out the state without moments, which lies at +2.4."]}}